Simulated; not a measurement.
{"material": "amorphous Zn₄₉In₃₈Ge₁₃ oxide", "family": "amorphous oxide semiconductors", "design": {"base": "Zn", "second": "In", "second_percent": 38, "third": "Ge", "third_percent": 13, "fourth": null, "fourth_percent": 0}, "nominal_atomic_percent": {"Ge": 5.6, "In": 16.38, "O": 56.9, "Zn": 21.12}, "method": "One cell of this glass, which learned potentials quenched from the melt and DFT then relaxed. One cell's values scatter about the glass's. Springs kept the hot anions from pairing. So fast a quench leaves more disorder than a real glass has, and the composition may really crystallise or unmix. VASP then calculated the cells in r²SCAN+rVV10 at one k-point, without spin. A cell counts as relaxed if no force is over 0.15 eV/Å. A learned potential proposes how the ions follow a strain or a field, and directions in which it slides are pinned. That can leave one cell's modulus a fifth too high. The moduli are Voigt's averages, an upper bound. Neighbours are counted within 1.32 times the cation's usual distance to its three nearest anions, and their means are over the cations. The mean bond length averages each kind of bond's median. The formation energy is from the elements' crystals and molecules, whose runs had their own cutoff and k-meshes, with no correction. The electrons' responses are plain r²SCAN's. The spectrum is of independent electrons on a finer mesh, with the empty bands raised by HSE06's shift. Tauc's line is fitted where α is 30,000 to 200,000 per cm, and no gap is given where it ends well below the cells' lowest transitions. The index is at 633 nm, from ε∞ in a finite field, with that spectrum's dispersion.", "check_against_measurements": {"summary": "Against measurements on dense films and bulk glasses of oxides and oxynitrides, this method's mean error, and its root-mean-square error in a change, were: density 1% low and 5% (45 cases); Young's modulus 18% low and 21% (29 cases); index 1% high and 3% (34 cases); dielectric constant κ 3% low and 37% (76 cases); Tauc gap 13% low and 23% (31 cases, and 1 with no value). Over amorphous materials of all sorts, they were 1% high and 2% for 50 bond lengths, and 1% high and 13% for 53 coordination numbers. No formation energy or thermal conductivity was compared.", "properties": {"density": {"bar": "met", "least_change_taken_as_resolved": "12%"}, "Young's modulus": {"bar": "missed, with an error in a change of 21% (23% among films), against a bar of 11% and 64% for predicting no change", "least_change_taken_as_resolved": "26%"}, "refractive index": {"bar": "missed, with an error in a change of 4.1% among films, against a bar of 3.5% and 19% for predicting no change", "least_change_taken_as_resolved": "7%"}, "dielectric constant κ": {"bar": "missed, with an error in a change of 37% (45% among films), against a bar of 15% and 90% for predicting no change", "least_change_taken_as_resolved": "57%"}, "mean bond length": {"bar": "missed, with an error in a change of 2.7% among films, against a bar of 2% and 22% for predicting no change", "least_change_taken_as_resolved": "4%"}, "mean coordination number": {"bar": "missed, with an error in a change of 13% (15% among films), against a bar of 10% and 69% for predicting no change", "least_change_taken_as_resolved": "17%"}}}, "atoms_in_the_cell": {"Ge": 6, "In": 16, "O": 57, "Zn": 21}, "density_g_per_cm3": 5.969, "youngs_modulus_gpa": 104.356, "mean_coordination": 4.767, "mean_bond_length_angstrom": 2.046, "formation_energy_ev_per_atom": -1.7, "bulk_modulus_gpa": 96.439, "shear_modulus_gpa": 39.539, "failures": [], "structure_from_the_learned_potential": {"cubic_cell_side_angstrom": 10.852, "positions_angstrom": {"Ge": [[1.998, 2.854, 5.764], [10.716, 7.246, 6.075], [4.481, 5.254, 10.337], [6.131, 8.059, 3.893], [6.598, 2.749, 3.446], [0.773, 9.514, 2.222]], "In": [[5.196, 5.358, 5.5], [4.413, 1.806, 0.438], [1.004, 10.634, 5.386], [0.682, 4.928, 3.609], [9.227, 4.22, 1.178], [3.495, 7.342, 1.799], [6.966, 10.832, 8.557], [9.775, 2.128, 3.975], [8.438, 5.529, 4.171], [0.243, 6.719, 1.014], [2.939, 7.822, 5.158], [1.633, 1.146, 8.633], [1.679, 3.675, 10.745], [7.649, 0.959, 0.737], [4.544, 2.86, 8.058], [3.631, 4.42, 2.806]], "O": [[10.754, 3.122, 2.284], [6.535, 3.621, 8.072], [1.016, 1.802, 4.745], [3.917, 6.282, 4.083], [8.058, 6.938, 8.121], [2.376, 4.034, 4.509], [1.595, 9.453, 3.752], [9.24, 4.313, 8.375], [5.898, 7.59, 5.588], [0.185, 6.185, 7.448], [7.183, 4.822, 5.698], [5.621, 1.136, 7.295], [1.995, 5.717, 2.068], [6.985, 8.298, 0.49], [4.027, 10.691, 1.151], [5.945, 0.685, 10.349], [2.945, 7.316, 7.374], [9.893, 5.837, 2.564], [5.79, 9.07, 8.84], [3.018, 3.043, 1.393], [9.095, 7.17, 5.4], [3.97, 4.544, 6.937], [4.751, 5.707, 1.219], [7.808, 5.399, 0.108], [7.93, 3.795, 2.917], [3.913, 8.213, 10.76], [8.481, 10.534, 10.15], [2.86, 9.708, 6.089], [2.807, 5.209, 9.771], [4.6, 8.603, 3.133], [7.705, 9.942, 6.67], [9.771, 0.115, 4.782], [9.979, 8.905, 2.08], [1.657, 8.277, 1.292], [3.042, 1.784, 6.702], [3.129, 2.246, 9.539], [1.146, 0.024, 1.217], [0.344, 2.1, 10.094], [8.427, 2.705, 10.766], [9.136, 0.867, 2.215], [0.205, 8.871, 6.607], [5.372, 6.252, 9.242], [5.192, 3.638, 10.338], [0.336, 0.619, 7.205], [10.108, 7.596, 10.307], [6.87, 6.643, 3.164], [0.008, 4.931, 10.768], [5.23, 3.716, 3.959], [1.304, 3.694, 7.16], [5.057, 0.449, 4.539], [1.063, 6.748, 4.865], [7.164, 9.466, 3.742], [7.504, 1.912, 4.766], [8.473, 1.462, 7.81], [2.285, 10.095, 9.108], [10.014, 4.124, 4.942], [6.105, 1.762, 2.076]], "Zn": [[4.514, 10.643, 2.937], [9.507, 2.461, 9.099], [7.113, 3.898, 9.921], [1.794, 8.908, 7.764], [6.917, 7.525, 9.518], [7.628, 8.022, 6.577], [5.438, 9.542, 10.851], [4.201, 0.248, 6.229], [6.809, 10.837, 5.175], [7.211, 2.437, 6.687], [9.414, 0.039, 6.816], [8.912, 8.889, 0.134], [8.95, 10.0, 3.301], [2.352, 5.444, 7.696], [6.794, 6.503, 1.252], [10.77, 1.472, 1.123], [7.591, 5.17, 7.562], [9.784, 6.111, 9.136], [4.235, 7.88, 8.754], [2.597, 9.776, 0.08], [10.365, 4.33, 6.846]]}}, "structure_relaxed_by_dft": {"cubic_cell_side_angstrom": 10.823, "positions_angstrom": {"Ge": [[2.009, 2.852, 5.759], [10.683, 7.221, 6.061], [4.48, 5.249, 10.3], [6.093, 8.037, 3.896], [6.571, 2.727, 3.438], [0.782, 9.493, 2.228]], "In": [[5.162, 5.335, 5.507], [4.401, 1.797, 0.44], [1.019, 10.609, 5.38], [0.673, 4.9, 3.593], [9.199, 4.211, 1.172], [3.501, 7.331, 1.785], [6.95, 10.808, 8.522], [9.759, 2.101, 3.959], [8.404, 5.498, 4.163], [0.242, 6.711, 1.018], [2.918, 7.805, 5.118], [1.617, 1.163, 8.611], [1.675, 3.671, 10.741], [7.621, 0.947, 0.733], [4.53, 2.84, 8.046], [3.633, 4.412, 2.801]], "O": [[10.724, 3.113, 2.281], [6.486, 3.632, 8.043], [1.035, 1.795, 4.721], [3.918, 6.266, 4.057], [8.068, 6.93, 8.109], [2.374, 4.038, 4.504], [1.604, 9.402, 3.76], [9.188, 4.291, 8.353], [5.867, 7.56, 5.595], [0.193, 6.147, 7.43], [7.152, 4.791, 5.689], [5.618, 1.137, 7.263], [1.987, 5.69, 2.042], [6.977, 8.297, 0.51], [4.021, 10.653, 1.145], [5.929, 0.69, 10.302], [2.944, 7.289, 7.333], [9.853, 5.823, 2.558], [5.798, 9.042, 8.805], [3.012, 3.027, 1.408], [9.057, 7.143, 5.383], [3.918, 4.501, 6.908], [4.757, 5.698, 1.215], [7.805, 5.407, 0.083], [7.877, 3.798, 2.881], [3.919, 8.171, 10.709], [8.476, 10.521, 10.104], [2.871, 9.683, 6.072], [2.799, 5.198, 9.746], [4.554, 8.6, 3.157], [7.684, 9.913, 6.648], [9.764, 0.094, 4.762], [9.961, 8.86, 2.073], [1.667, 8.266, 1.284], [3.028, 1.758, 6.705], [3.114, 2.249, 9.532], [1.151, 0.044, 1.235], [0.337, 2.106, 10.07], [8.398, 2.693, 10.748], [9.1, 0.849, 2.212], [0.211, 8.85, 6.587], [5.387, 6.227, 9.189], [5.187, 3.625, 10.333], [0.325, 0.633, 7.184], [10.109, 7.592, 10.266], [6.841, 6.621, 3.168], [0.006, 4.922, 10.732], [5.209, 3.696, 3.971], [1.282, 3.652, 7.169], [5.047, 0.525, 4.521], [1.051, 6.717, 4.839], [7.117, 9.456, 3.735], [7.519, 1.905, 4.742], [8.432, 1.467, 7.778], [2.272, 10.086, 9.085], [9.973, 4.091, 4.927], [6.075, 1.737, 2.066]], "Zn": [[4.506, 10.647, 2.934], [9.473, 2.443, 9.073], [7.1, 3.891, 9.882], [1.81, 8.883, 7.744], [6.922, 7.502, 9.514], [7.603, 8.003, 6.571], [5.424, 9.519, 10.814], [4.207, 0.24, 6.217], [6.788, 0.006, 5.173], [7.204, 2.482, 6.65], [9.387, 0.037, 6.795], [8.912, 8.882, 0.126], [8.918, 9.938, 3.302], [2.308, 5.428, 7.678], [6.782, 6.487, 1.253], [10.707, 1.459, 1.097], [7.552, 5.182, 7.549], [9.761, 6.073, 9.134], [4.247, 7.854, 8.696], [2.596, 9.749, 0.074], [10.321, 4.295, 6.831]]}}, "run_times": ["melt and quench on the learned potential PET-MAD-S 1.6 (with VASP's single points, to correct its pressure), 6 runs (95 to 100 atoms): 3,331 to 4,448 s each on 16 vCPUs (AMD EPYC).", "r²SCAN+rVV10 relaxation in VASP, 6 runs (95 to 100 atoms): 1,450 to 4,209 s each on 16 vCPUs (AMD EPYC).", "r²SCAN response to a field in VASP, 4 runs (95 to 100 atoms): 1,517 to 4,004 s each on 16 vCPUs (AMD EPYC, Intel Xeon).", "r²SCAN+rVV10 force constants in VASP, 4 runs (95 to 100 atoms): 1,549 to 2,241 s each on 16 vCPUs (AMD EPYC, Intel Xeon).", "r²SCAN+rVV10 elastic constants in VASP, 5 runs (95 to 100 atoms): 2,785 to 3,572 s each on 16 vCPUs (AMD EPYC, Intel Xeon).", "HSE06 levels in VASP, 4 runs (95 to 100 atoms): 194 to 361 s each on 16 vCPUs (AMD EPYC, Intel Xeon).", "r²SCAN optical spectrum in VASP, 4 runs (95 to 100 atoms): 1,182 to 2,671 s each on 16 vCPUs (AMD EPYC, Intel Xeon).", "r²SCAN+rVV10 elastic constants in VASP, with no result: 3,963 s on 16 vCPUs (AMD EPYC)."]}